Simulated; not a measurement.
{"formula": "Y3AlS", "space_group": "Pnma", "property": "magnetic ground state among collinear orders", "method": {"name": "r²SCAN+rVV10", "program": "dft", "known_error": "On metals with no moment on V to Ni or in an f shell in our tests, it told rightly whether a magnet has a net moment or is an antiferromagnet in 4 of 7, gave moments to 7 of 18 that have no magnetic order, and made weak magnets' moments several times too large. Its competing phases and elements may have used any of our builds. Put on one zero, their energies agreed within 0.13 meV per atom in nine of ten, but about one magnetic run in fifty ended in another state."}, "notes": ["The moments are spins alone, and a site's is that within a sphere whose radius is about 0.4 of its atom's shortest bond.", "A label such as Y1 counts that element's sites, in the structure's order."], "caution": "Some of these results are doubtful; see the notes after them.", "structure": {"cell": {"a": 8.931, "b": 3.873, "c": 14.572}, "sites": [["Y", "4c", 0.0297, 0.25, 0.1144], ["Y", "4c", 0.1608, 0.25, 0.5115], ["Y", "4c", 0.2947, 0.25, 0.7837], ["Al", "4c", 0.4316, 0.25, 0.1731], ["S", "4c", 0.1577, 0.25, 0.9465]], "relaxed_in": "r²SCAN+rVV10", "starting_structure": "a calculated one from the Alexandria database"}, "values": {"magnetic_order": "antiferromagnetic", "kind_of_order_is_decided_in_this_method": true, "net_moment_μB_per_formula_unit": 0.0, "site_moments_μB": {"Y1": [0.13, -0.13, 0.11, -0.11], "Y2": [0.12, -0.12, 0.05, -0.05], "Y3": [0.08, -0.08, 0.07, -0.07], "Al": [0.04, -0.04, 0.01, -0.01], "S": [0.01, -0.01]}, "list_of_orders": [{"order": "the ground state's order (spins opposed in all of the Y1–Y2 pairs at 3.77 Å, half of the Y1–Y3 pairs at 3.79 Å, none of the Y1–Y1 pairs at 3.87 Å, all at 3.89 Å, half of the Y1–Y3 pairs at 5.37 Å and all of the Y1–Y2 pairs at 5.41 Å)", "energy_meV_per_magnetic_atom": -7.4}, {"order": "spins opposed in all of the Y1–Y2 pairs at 3.77 Å, none of the Y1–Y3 pairs at 3.79 Å, none of the Y1–Y1 pairs at 3.87 Å, all at 3.89 Å, all of the Y1–Y3 pairs at 5.37 Å and all of the Y1–Y2 pairs at 5.41 Å", "energy_meV_per_magnetic_atom": -5.5}, {"order": "spins opposed in all of the Y1–Y3 pairs at 3.79 Å, none of the Y1–Y1 pairs at 3.87 Å, none at 3.89 Å and all of the Y1–Y3 pairs at 5.37 Å", "energy_meV_per_magnetic_atom": -3.6}, {"order": "parallel spins", "energy_meV_per_magnetic_atom": 0}]}, "ground_state": {"method": "r²SCAN+rVV10", "program": "dft", "energy_above_hull_meV_per_atom": 17}, "notes_on_the_results": {"notes": ["By their coarse meshes of k-points, the list's energies can be several meV off.", "Spins are parallel out to 3.69 Å, and opposed in all of the Y1–Y2 pairs at 3.77 Å and in half of the Y1–Y3 pairs at 3.79 Å. The pairs that S bridges at over 140° are Y–S–Y at 5.37 Å (178°), half opposed; and Y–S–Y at 5.41 Å (178°), all opposed. Each spin is spread over several atoms or lies between them. The spin density's absolute value adds up to 1.15 μB per formula unit, and the moments within atomic spheres, without their signs, to 0.32. The state that counts as parallel spins has a net moment of 0.92 μB per formula unit. DFT often gives a metal weak moments that the real one lacks, so this one's may not be real.", "This is the lowest state found from 21 collinear starts. The list's distances and energies, per magnetic atom, are from rougher runs with fewer k-points, on the structure relaxed from parallel spins. With the full k-points, and relaxed only where that promised a gain, this state lies 6.7 meV per magnetic atom below parallel spins. Relaxing this order promised next to no gain, so its structure is the one to which the parallel start relaxed. Most of the moment lies outside the spheres of the atoms that count as magnetic, so these energies aren't couplings between those atoms' spins. The list leaves out the starts that lost their opposed spins, or that were compared only on other k-points, and some higher states. The atoms that count as magnetic here are 5/6 of the Y."]}}